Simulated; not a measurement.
{"film": "amorphous SnO₂", "guest": "Sr", "charge": "+2", "method": "Plane-wave PAW DFT in our DFT code, at Γ, in fixed periodic cells with one added atom of the guest. Many starts were proposed by a learned potential, and r²SCAN found every structure here, with a cutoff of 330 eV, coarse grids and a held total spin. Energies are single points at those structures, with a free spin and the program's search for lower electronic states, in r²SCAN, r²SCAN+rVV10 and PBEsol at 570 eV, and in HSE06 and DD-PBE0 at 510 eV. (The cutoffs are smooth, and the program's warnings quote their upper ends, 10% higher.) Another method may prefer another site, spin or path than r²SCAN's. DD-PBE0 is PBE0 with 1/ε∞ of exact exchange, here 0.23. A full shell with a wide gap was tested for a magnetic state only in r²SCAN. There is no spin–orbit coupling, and no thermal or zero-point term. A cell's highest filled and lowest empty Kohn–Sham levels are given where they lie at the guest, shifted for its images, which can put them outside the gap.", "cells": "The film is modelled by 6 periodic cells, with no surface, which were chosen from 8 for a low energy and a wide gap. First the learned potential PET-MAD-S 1.6 quenched them from the melt at a median rate of about 60 K/ps, with springs to keep hot anions from pairing. r²SCAN, in an earlier build of our DFT code, then aged each by keeping whichever of over 100 local disturbances lowered it, and r²SCAN+rVV10 relaxed it to zero stress. This record uses 2 of them.", "check_against_measurements": "This film and charge haven't been checked. In the method's main check, which it missed, singly charged ions' barriers in SiO₂ and As₂Se₃ were about a quarter too low. Six looser comparisons were from 56% too low to 31% too high, and four disputed or doubtful measurements were missed by factors of 2 to 9.", "known_errors": "Cells' barriers scatter by a median 21% of their mean. A missed chain leaves a barrier too high, and a missed site too low. Searched twice as hard from another seed, 11 barriers under 2.8 eV moved by a mean of 7% (37% at worst). Higher ones are usually too high: 11 moved by a mean of 12% (39% at worst), mostly downwards. The RPA, at r²SCAN's structures, differed from 113 full shells' barriers by a mean of 4%, and VASP's r²SCAN from 14 barriers by 1%. In cells four times as large, 9 barriers at charge +1 moved by a mean of 1.4%, and 3 other saddles weren't found again. Real films have rarer and deeper traps, and other defects, than a few small cells do.", "film_alone": {"atoms_in_a_cell": {"O": 70, "Sn": 35}, "density_g_per_cm3": 6.86, "r²SCAN_permittivity_at_Γ_as_a_median_of_three_cells": {"static": 14.66, "optical": 4.26}, "gap_at_Γ_eV": {"r²SCAN": 1.22, "r²SCAN+rVV10": 1.19, "PBEsol": 0.62, "HSE06": 2.26, "DD-PBE0": 2.8}}, "definitions": "A cell's barrier is the highest top on the lowest chain of hops found that takes the guest from its lowest site to a site at least 10 Å away, and counts from the lowest site. The search, in r²SCAN, pulled the guest from the low sites in many directions, ran elastic bands between some of them, converged the saddles that mattered, and relaxed to both sides of each. The other methods were run only at the first site and r²SCAN's one or two highest tops, so they can miss their own highest. It's that atom's own barrier, with no field and no other defect. The charge is the whole cell's, and the barrier has no correction for its images. The film's strain energy is that of its atoms as they stand, with the guest taken away, over the untouched film. Its lasting change compares the last site with the first, each emptied and relaxed. Two of the film's atoms count as bonded up to 0.33 Å over their covalent radii's sum, unless both are Si, Ge, B or P and they share two or more N, O or C neighbours. A bond is listed as broken or made only if their distance also changes by over 0.5 Å, and a metal's contacts with metals, Si or Ge aren't listed.", "this_charge's_mean_energy_over_the_stablest_at_mid-gap_eV": {"r²SCAN": 0.0, "HSE06": 0.0}, "mean_barrier_eV": {"r²SCAN": 5.12, "r²SCAN+rVV10": 5.09, "PBEsol": 4.53, "HSE06": 5.27, "DD-PBE0": 5.23}, "methods_spread_percent_of_r²SCAN's": 14, "methods_agree_on_the_cells'_order": true, "rates": {"about": "log₁₀ of the rate a second of such a move, from each method's mean barrier, with an assumed prefactor of 10¹³ a second, no field, and the film and the charge unchanged. An error of 0.2 eV is 1.5 powers of ten at 400 °C.", "100 °C": {"r²SCAN": -56.2, "r²SCAN+rVV10": -55.7, "PBEsol": -48.2, "HSE06": -58.2, "DD-PBE0": -57.6, "r²SCAN's_slowest_and_fastest_cells": [-57.6, -54.6]}, "400 °C": {"r²SCAN": -25.3, "r²SCAN+rVV10": -25.1, "PBEsol": -20.9, "HSE06": -26.5, "DD-PBE0": -26.2, "r²SCAN's_slowest_and_fastest_cells": [-26.1, -24.5]}}, "by_cell": {"cell 1": {"search": "11 paths that a learned potential proposed, 676 pulls and 24 bands met 272 sites and 70 converged saddles, in 32,645 force calls, of which the last 9,422 gained little or nothing. It had gone on from a lower site that was found after it first ended.", "barrier_eV": {"r²SCAN": 5.01, "r²SCAN+rVV10": 5.0, "PBEsol": 4.51, "HSE06": 5.05, "DD-PBE0": 5.03}, "r²SCAN": {"lowest_site": {"film's_bonds_changed": {"broken": {"Sn–O": 12}, "made": {"Sn–O": 14}}, "neighbours_Å": "O 2.37, O 2.49, O 2.50, O 2.58, O 2.79, O 3.04", "guest's_Bader_charge_e": 1.69, "cell's_moment_μB": 0, "film's_strain_energy_eV": 2.0, "atoms_within_3.6_Å_of_the_guest_xyz": "O -0.08 2.28 0.66; O -1.89 -0.88 -1.36; O 0.16 -2.17 -1.22; O 0.15 0.97 -2.38; O 2.68 -0.79 -0.08; O -2.59 1.53 -0.44; O -1.66 1.05 2.54; Sn 1.98 -2.63 -0.79; Sn -2.00 2.54 1.08; O 1.82 -2.64 1.38; Sn -1.43 0.10 -3.19; O -1.21 -3.08 1.29"}, "highest_top": {"distance_from_the_lowest_site_Å": 8.0, "film's_bonds_changed_since_then": {"broken": {"Sn–O": 25}, "made": {"Sn–O": 24}}, "neighbours_Å": "O 2.33, O 2.38, O 2.49, O 2.58, O 2.58, O 2.60, O 2.62, O 3.19, O 3.19", "guest's_Bader_charge_e": 1.6, "cell's_moment_μB": 0, "film's_strain_energy_eV": 4.84, "atoms_within_3.6_Å_of_the_guest_xyz": "O -0.21 -1.69 1.58; O 1.80 -1.33 -0.81; O 0.88 2.22 0.71; O -1.14 -0.18 -2.30; O 1.04 1.27 -1.99; O -1.82 0.56 1.78; O -1.63 1.93 -0.68; Sn 0.79 -1.03 -2.58; Sn 0.12 2.93 -1.10; Sn -0.38 1.74 2.60; O 1.18 0.51 2.92; Sn -2.20 -1.52 1.75; O -0.25 -2.59 -1.85; Sn 1.17 -1.61 2.99"}, "hops": [{"top_eV": 4.12, "neighbours_at_the_top_Å": "O 2.29, O 2.31, O 2.38, O 2.77, O 2.78, O 2.81, O 2.82, O 2.94, O 3.11", "next_site_eV": 2.09, "neighbours_there_Å": "O 2.31, O 2.36, O 2.42, O 2.47, O 2.56, O 2.69, O 2.82, O 2.94", "guest_moves_Å": 3.0, "film's_largest_move_Å": 2.6, "lesser_sites_passed": 3}, {"top_eV": 4.38, "neighbours_at_the_top_Å": "O 2.31, O 2.38, O 2.47, O 2.48, O 2.62, O 2.94, O 3.05, O 3.19", "next_site_eV": 3.08, "neighbours_there_Å": "O 2.36, O 2.40, O 2.44, O 2.44, O 2.49, O 2.71, O 2.75, O 2.76", "guest_moves_Å": 4.7, "film's_largest_move_Å": 1.0, "lesser_sites_passed": 2}, {"top_eV": 3.63, "neighbours_at_the_top_Å": "O 2.35, O 2.39, O 2.44, O 2.49, O 2.52, O 2.58, O 2.79, O 2.81", "next_site_eV": 2.2, "neighbours_there_Å": "O 2.37, O 2.42, O 2.42, O 2.55, O 2.62, O 2.64, O 2.76, O 2.89", "guest_moves_Å": 0.2, "film's_largest_move_Å": 1.8, "lesser_sites_passed": 3}, {"top_eV": 5.01, "neighbours_at_the_top_Å": "O 2.33, O 2.38, O 2.49, O 2.58, O 2.58, O 2.60, O 2.62, O 3.19, O 3.19", "next_site_eV": 2.93, "neighbours_there_Å": "O 2.36, O 2.38, O 2.49, O 2.50, O 2.53, O 2.56, O 2.75", "guest_moves_Å": 2.1, "film's_largest_move_Å": 2.9}, {"top_eV": 4.01, "neighbours_at_the_top_Å": "O 2.28, O 2.33, O 2.53, O 2.53, O 2.62, Sn 2.94, O 2.99, O 3.04, O 3.07", "next_site_eV": 2.25, "neighbours_there_Å": "O 2.37, O 2.40, O 2.43, O 2.59, O 2.62, O 2.64, O 2.76, O 3.08", "guest_moves_Å": 3.2, "film's_largest_move_Å": 2.4}], "film's_bonds_changed_at_the_end": {"broken": {"Sn–O": 30}, "made": {"Sn–O": 28}}, "lasting_change_in_the_film_eV": 0.78}}, "cell 2": {"search": "6 paths that a learned potential proposed, 194 pulls and 10 bands met 136 sites and 36 converged saddles, in 12,119 force calls, of which the last 5,211 gained little or nothing.", "barrier_eV": {"r²SCAN": 5.23, "r²SCAN+rVV10": 5.18, "PBEsol": 4.55, "HSE06": 5.5, "DD-PBE0": 5.44}, "r²SCAN": {"lowest_site": {"film's_bonds_changed": {"broken": {"Sn–O": 19}, "made": {"Sn–O": 17}}, "neighbours_Å": "O 2.40, O 2.40, O 2.49, O 2.62, O 2.62, O 2.66, O 3.17", "guest's_Bader_charge_e": 1.66, "cell's_moment_μB": 0, "film's_strain_energy_eV": 2.08, "atoms_within_3.6_Å_of_the_guest_xyz": "O -1.47 1.88 0.25; O 2.10 -1.15 0.18; O -0.07 -0.28 -2.48; O 0.43 -1.50 2.10; O 1.10 2.36 -0.25; O -2.24 -0.88 1.13; O 1.03 1.57 2.56; O -2.11 -2.28 -1.09; Sn 1.26 -2.94 0.85; O 0.41 -3.19 -0.96; Sn -3.03 1.10 1.01; Sn 2.58 1.89 -1.47; Sn -1.76 -1.33 -2.79; Sn -1.52 -1.20 3.00"}, "highest_top": {"distance_from_the_lowest_site_Å": 2.9, "film's_bonds_changed_since_then": {"broken": {"Sn–O": 23}, "made": {"Sn–O": 25}}, "neighbours_Å": "O 2.29, O 2.30, O 2.33, O 2.54, O 2.59, O 2.83", "guest's_Bader_charge_e": 1.61, "cell's_moment_μB": 0, "film's_strain_energy_eV": 6.65, "atoms_within_3.6_Å_of_the_guest_xyz": "O 1.08 -0.59 1.93; O -2.19 0.17 -0.68; O 0.13 1.22 -1.98; O -1.61 0.32 1.93; O 1.63 -1.11 -1.68; O 1.96 2.03 0.19; Sn 0.03 0.82 2.91; Sn -1.60 0.41 -2.55; O 1.24 -2.78 0.65; O -0.20 2.70 1.97; Sn 2.95 -1.64 -0.13; Sn 1.94 0.82 -2.68; O -1.23 -2.82 1.53; O -0.64 3.41 -0.48; Sn 0.26 -2.27 2.73"}, "hops": [{"top_eV": 4.74, "top_is": "the highest point of a pull or a band, as no saddle converged", "neighbours_at_the_top_Å": "O 2.22, O 2.36, O 2.40, O 2.45, O 2.47, O 2.84, O 3.10, O 3.18", "next_site_eV": 0.9, "neighbours_there_Å": "O 2.32, O 2.42, O 2.47, O 2.57, O 2.74, O 3.01", "guest_moves_Å": 0.1, "film's_largest_move_Å": 1.2}, {"top_eV": 5.23, "neighbours_at_the_top_Å": "O 2.29, O 2.30, O 2.33, O 2.54, O 2.59, O 2.83", "next_site_eV": 2.16, "neighbours_there_Å": "O 2.37, O 2.39, O 2.46, O 2.50, O 2.53, O 2.57, O 2.58, O 2.66, O 2.74", "guest_moves_Å": 3.9, "film's_largest_move_Å": 2.7, "lesser_sites_passed": 6}, {"top_eV": 4.1, "neighbours_at_the_top_Å": "O 2.24, O 2.31, O 2.32, O 2.33, O 2.75, O 3.15, O 3.18, O 3.18", "next_site_eV": 1.65, "neighbours_there_Å": "O 2.28, O 2.37, O 2.38, O 2.40, O 2.45, O 2.64, O 2.72, O 2.75", "guest_moves_Å": 4.3, "film's_largest_move_Å": 2.2, "lesser_sites_passed": 5}, {"top_eV": 3.86, "top_is": "the highest point of a pull or a band, as no saddle converged", "neighbours_at_the_top_Å": "O 2.18, O 2.37, O 2.41, O 2.41, O 2.46, O 2.69, O 2.69, O 3.09", "next_site_eV": 1.34, "neighbours_there_Å": "O 2.27, O 2.37, O 2.39, O 2.40, O 2.45, O 2.63, O 2.66, O 2.87", "guest_moves_Å": 0.1, "film's_largest_move_Å": 1.7}, {"top_eV": 2.99, "top_is": "the highest point of a pull or a band, as no saddle converged", "neighbours_at_the_top_Å": "O 2.21, O 2.39, O 2.41, O 2.47, O 2.56, O 2.65, O 2.66", "next_site_eV": 0.5, "neighbours_there_Å": "O 2.29, O 2.32, O 2.41, O 2.51, O 2.62, O 2.64, O 3.04", "guest_moves_Å": 1.6, "film's_largest_move_Å": 1.6}, {"top_eV": 2.75, "neighbours_at_the_top_Å": "O 2.32, O 2.36, O 2.55, O 2.56, O 2.57, O 2.75, O 2.93, O 3.19, O 3.21", "next_site_eV": 2.53, "neighbours_there_Å": "O 2.29, O 2.43, O 2.47, O 2.48, O 2.48, O 2.57, O 2.72, O 3.14", "guest_moves_Å": 4.1, "film's_largest_move_Å": 1.3, "lesser_sites_passed": 2}], "film's_bonds_changed_at_the_end": {"broken": {"Sn–O": 31}, "made": {"Sn–O": 30}}, "lasting_change_in_the_film_eV": -0.22}}}, "doubts": ["Some of these results are doubtful; see the notes after them."], "notes_on_the_results": {"doubts": ["In cell 1 the guest leaves the film damaged, so a lower way probably exists, which may be a collective one."]}, "run_times": ["further relaxations at one charge, in r²SCAN at the searches' cutoff, in our DFT code, 2 runs (106 atoms): 53 to 62 s each on one H100.", "a stretch of the search for hops, in r²SCAN at the searches' cutoff, in our DFT code, 7 runs (106 atoms): 300 to 999 s each on one H100.", "searches for saddles and their ends with a learned potential, and not DFT, 6 runs (106 atoms): 548 to 811 s each on one shared H100.", "saddles from proposed paths, in r²SCAN at the searches' cutoff, in our DFT code, 3 runs (106 atoms): 56 to 133 s each on one H100.", "relaxations of the film with the guest taken out, in r²SCAN at the searches' cutoff, in our DFT code, 3 runs (105 atoms): 256 to 579 s each on 4 vCPUs (AMD EPYC 9755).", "single points in r²SCAN, with the search for lower states, in our DFT code, 9 runs (105 to 106 atoms): 101 to 425 s each on 8 vCPUs (AMD EPYC 9755).", "single points in r²SCAN, then r²SCAN+rVV10, then PBEsol, with the search for lower states, in our DFT code, 4 runs (106 atoms): 151 to 372 s each on 8 vCPUs (AMD EPYC 9755).", "single points in HSE06, then DD-PBE0, with the search for lower states, in our DFT code, 4 runs (106 atoms): 26 to 27 s each on one H100."]}